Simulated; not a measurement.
{"material": "amorphous SiO₂/largely crystalline HfO₂ with an oxide layer of La, at 10.9×10¹⁴ cations/cm²", "family": "thinner and thicker dipole layers between amorphous silica and largely crystalline hafnia", "design": {"dopant": "La", "codopant": null, "share": 50, "cations": 12}, "added_cations_1e14_per_cm2": {"La": 10.88}, "method": "Learned potentials made this structure. NEP89 quenched the two films, and PET-MAD relaxed them, and then, with every mass set to 25 u, melted the middle of the stack at 5000 K, held it at 3200 K for 4.5 ps, cooled it to 1400 K in 9 ps and then to 100 K, and relaxed it. r²SCAN at 500 eV (PAW, Γ point, dipole correction) then relaxed it for up to 12 steps, towards 0.12 eV/Å. Atoms tagged 0 stayed where the potentials put them, and those tagged 2 moved as one body. The undoped stacks' and crystalline oxides' values were calculated beforehand in the DFT code, with the same PAW files. A threshold shift is the vacuum step of a blank, which is the same stack with a layer of HfO₂, less this stack's. The blank's layer has as many cations as this one. What HSE06 adds to the blank is taken from a blank with eight. No cell was tested for whether bonds still join the silica to the hafnia.", "check_against_measurements": "At this dose the method failed its check. With La, Al and Y, mean shifts from the blank were 0.37 V off, where predicting no shift gives 0.29, though the three came out in the measured order. From the stack with no layer, which wasn't the check's zero, they were 0.20 V off. The measured values were interpolated or scaled from other doses, and the other elements and quantities are unchecked at this one. Measured with La alone, in other stacks: −55 mV for each 10¹⁴/cm² (Suarez-Segovia et al., IEEE Electron Device Letters), and −0.35 V from a cap of unknown dose (Sato et al., VLSI Symposium 2008).", "limits": "There is no silicon channel, gate metal or fixed charge, and the layer was put at the interface by hand. The potentials have no explicit long-range electrostatics. PET-MAD's energies favour large dipoles more than r²SCAN's do, so it probably exaggerates differences between layers. The slab's free faces can set its gap. The melt's height is fixed by an assumed volume for each oxide, which the added thickness mostly repeats.", "note": "This is one small glass. Its step scatters from glass to glass by 0.6 to 1.2 V, depending on the layer, so only the mean of many is a prediction. A state's shares are as the DFT code divides it among the atoms, and another division would give other shares.", "zero_of_the_shifts": "The blank only adds HfO₂ to HfO₂, which should shift nothing, yet its vacuum step lies 0.41 ± 0.05 V from that of the stack with no layer, for an unknown cause. So the zero of these shifts is unsure by about that much, and those from the blank were mostly more negative than the measured ones.", "threshold_shift_of_all_cells_V": {"mean": -0.911, "standard_error": 0.063, "cells": 128, "mean_from_the_stack_with_no_layer": -0.501}, "r2SCAN": {"vacuum_step_hafnia_less_silica_eV": -2.254, "slab_gap_eV": 3.737, "highest_filled_state_shares": {"O": 0.92, "Si": 0.0, "Hf": 0.01, "La": 0.07}, "lowest_empty_state_shares": {"O": 0.39, "Si": 0.0, "Hf": 0.61, "La": 0.0}, "threshold_shift_V": 0.384, "largest_force_left_eV_per_angstrom": 0.245, "dopants": {"La": {"effective_coordination_number": 5.32, "oxygen_bond_angstrom": 2.412, "share_of_its_oxygens_on_Si": 0.47, "share_of_its_oxygens_on_Hf": 0.51}}, "Si_O_Si_bridges": 41, "oxygens_on_one_Si": 15, "O_O_bonds": 0}, "structure_from_the_learned_potentials": {"cell_angstrom": [10.5, 10.5, 31.0], "elements": "O Si Si O Si Si O O O O O O O O Si Si O Si O O Si O Si O O O O O O O O O Si Si Si Si O Si O O O O O O O O O Si Si Si O O Si O Si Si Si O O Si O Si O O O O O O O O Si O O O O Hf O Hf Hf O O Hf O O Hf O O O O O O O O O Hf O O O O Hf Hf O Hf Hf Hf O O Hf O Hf O O Hf Hf Hf O Hf O Hf Hf O Hf O O O O O O O O O O O O Hf O O Hf O O Hf Hf O O La La La O La O La O O La La O La O La O La O O O O O O O O La O O La O", "tags": "001111010100100111101010100001111000001110011111100001000101111000001001212112212111211222221112121212211222212222211212111111122121111222211212111111111111111111111111111111", "positions_angstrom": [[3.792, 8.636, 7.677], [7.759, 6.128, 5.944], [0.006, 1.348, 9.443], [5.887, 8.784, 12.532], [0.179, 8.691, 9.014], [2.134, 9.304, 11.1], [2.529, 9.743, 5.748], [4.337, 5.077, 9.905], [0.84, 8.974, 7.551], [9.622, 7.451, 8.94], [9.82, 1.981, 8.079], [0.315, 0.647, 6.059], [1.516, 1.798, 9.945], [5.934, 2.507, 5.653], [5.158, 8.145, 8.418], [9.574, 2.543, 12.182], [9.24, 6.214, 12.328], [3.062, 1.14, 9.311], [6.222, 2.6, 10.088], [5.305, 6.587, 8.036], [4.127, 3.852, 15.939], [7.894, 6.068, 7.555], [5.256, 5.248, 11.232], [7.062, 10.428, 5.608], [8.814, 1.518, 13.169], [6.581, 5.103, 5.496], [7.075, 1.338, 7.806], [5.059, 8.904, 5.37], [7.426, 7.683, 5.535], [5.09, 8.168, 10.019], [1.233, 8.286, 10.206], [8.456, 3.788, 12.125], [8.4, 5.272, 11.373], [0.003, 4.905, 6.083], [1.467, 10.311, 6.832], [2.9, 5.617, 5.877], [6.392, 8.9, 7.675], [5.436, 4.038, 5.961], [5.116, 3.886, 12.115], [4.659, 6.498, 12.082], [0.43, 3.156, 12.83], [0.161, 3.307, 5.929], [8.515, 2.015, 5.757], [6.824, 5.603, 11.105], [5.736, 4.074, 15.755], [9.586, 1.864, 10.712], [3.79, 1.908, 10.883], [10.188, 6.455, 18.046], [6.099, 1.284, 9.064], [7.073, 1.446, 6.187], [10.377, 5.223, 7.682], [4.625, 1.343, 8.385], [3.629, 8.592, 6.041], [8.972, 5.036, 9.877], [6.535, 8.962, 6.036], [9.963, 1.967, 6.459], [4.356, 5.309, 8.301], [5.928, 1.518, 12.586], [9.2, 5.596, 5.362], [5.265, 2.378, 11.382], [3.008, 10.173, 10.063], [4.822, 8.096, 11.594], [10.149, 10.203, 9.476], [1.372, 5.433, 5.409], [4.016, 4.548, 5.29], [2.956, 5.472, 7.502], [5.168, 4.098, 7.576], [2.117, 0.875, 7.906], [3.533, 2.77, 14.913], [3.246, 7.139, 5.469], [9.157, 5.873, 8.534], [3.244, 8.896, 15.954], [4.23, 7.479, 25.71], [8.404, 5.246, 15.072], [0.733, 10.294, 25.665], [6.1, 10.452, 21.632], [2.835, 1.626, 20.298], [0.732, 3.674, 24.175], [4.233, 8.925, 24.188], [0.644, 6.35, 21.865], [5.984, 5.089, 23.694], [2.332, 5.038, 21.575], [4.177, 9.525, 21.973], [5.802, 9.418, 19.85], [4.231, 3.673, 24.178], [1.045, 7.472, 14.238], [4.218, 4.294, 21.949], [5.984, 10.339, 23.704], [0.731, 5.039, 25.65], [7.73, 10.293, 25.665], [7.734, 5.04, 25.65], [2.482, 5.088, 23.694], [7.748, 1.166, 21.97], [7.674, 9.129, 21.961], [2.307, 0.107, 21.548], [7.729, 2.235, 25.706], [3.966, 0.639, 17.896], [7.729, 7.48, 25.709], [5.565, 1.678, 20.743], [5.981, 6.335, 25.28], [9.52, 5.052, 21.483], [4.23, 2.233, 25.708], [0.732, 8.927, 24.191], [0.818, 2.526, 19.9], [7.553, 2.463, 20.36], [2.482, 2.559, 23.893], [9.482, 7.812, 23.899], [7.732, 8.926, 24.189], [9.48, 10.339, 23.709], [6.117, 5.138, 21.544], [5.981, 7.812, 23.898], [2.481, 10.34, 23.706], [9.481, 6.334, 25.28], [9.48, 1.092, 25.29], [2.481, 6.335, 25.28], [0.86, 7.624, 18.268], [9.348, 10.416, 21.495], [0.732, 2.236, 25.705], [0.788, 7.813, 20.456], [5.981, 1.088, 25.287], [0.589, 1.52, 18.228], [0.343, 9.338, 14.124], [0.758, 9.184, 22.067], [3.367, 5.309, 15.753], [8.723, 0.878, 19.74], [10.187, 9.496, 16.058], [9.625, 8.919, 20.093], [9.481, 2.56, 23.895], [4.236, 10.291, 25.662], [0.761, 3.779, 22.011], [4.233, 5.039, 25.651], [2.326, 9.282, 20.016], [6.604, 2.111, 18.412], [4.312, 7.545, 18.355], [4.156, 8.166, 20.218], [9.482, 5.088, 23.693], [5.98, 2.56, 23.894], [7.73, 3.674, 24.176], [2.482, 7.814, 23.898], [5.443, 6.906, 20.982], [4.569, 2.104, 18.958], [2.482, 1.09, 25.288], [7.928, 6.265, 21.439], [0.732, 7.48, 25.709], [1.753, 10.186, 17.12], [7.119, 3.042, 14.134], [7.502, 4.285, 17.308], [8.64, 6.72, 17.61], [5.259, 9.326, 17.152], [7.524, 9.318, 17.205], [3.747, 7.345, 14.51], [2.687, 6.69, 20.401], [3.959, 3.565, 17.588], [2.683, 5.737, 18.021], [7.633, 10.248, 11.908], [3.291, 8.536, 11.999], [10.41, 5.387, 14.166], [9.99, 6.168, 19.677], [8.829, 0.692, 17.399], [6.485, 0.065, 10.025], [7.639, 7.802, 19.764], [0.525, 1.128, 21.37], [0.398, 5.345, 17.127], [1.273, 10.076, 12.244], [5.807, 7.739, 15.465], [2.006, 4.178, 19.724], [1.512, 0.431, 14.772], [9.422, 3.504, 20.011], [7.74, 3.814, 22.048], [2.342, 1.717, 13.182], [8.19, 2.524, 16.099], [6.48, 4.294, 19.761], [8.034, 7.817, 15.418], [8.959, 9.087, 13.576]]}, "structure_after_r2SCAN": {"cell_angstrom": [10.5, 10.5, 31.0], "elements": "O Si Si O Si Si O O O O O O O O Si Si O Si O O Si O Si O O O O O O O O O Si Si Si Si O Si O O O O O O O O O Si Si Si O O Si O Si Si Si O O Si O Si O O O O O O O O Si O O O O Hf O Hf Hf O O Hf O O Hf O O O O O O O O O Hf O O O O Hf Hf O Hf Hf Hf O O Hf O Hf O O Hf Hf Hf O Hf O Hf Hf O Hf O O O O O O O O O O O O Hf O O Hf O O Hf Hf O O La La La O La O La O O La La O La O La O La O O O O O O O O La O O La O", "tags": "001111010100100111101010100001111000001110011111100001000101111000001001212112212111211222221112121212211222212222211212111111122121111222211212111111111111111111111111111111", "positions_angstrom": [[3.792, 8.636, 7.677], [7.759, 6.128, 5.944], [-0.119, 1.31, 9.47], [6.003, 8.679, 12.476], [0.151, 8.69, 8.997], [2.158, 9.289, 11.052], [2.529, 9.743, 5.748], [4.141, 5.083, 9.878], [0.84, 8.974, 7.551], [9.611, 7.448, 8.927], [9.82, 1.981, 8.079], [0.315, 0.647, 6.059], [1.374, 1.681, 9.992], [5.934, 2.507, 5.653], [5.158, 8.145, 8.418], [9.263, 2.623, 12.128], [8.75, 6.356, 12.32], [3.035, 1.157, 9.292], [6.219, 2.494, 10.102], [5.305, 6.587, 8.036], [3.617, 3.784, 15.652], [7.894, 6.068, 7.555], [5.123, 5.243, 11.14], [7.062, 10.428, 5.608], [8.45, 1.666, 13.129], [6.581, 5.103, 5.496], [7.075, 1.338, 7.806], [5.059, 8.904, 5.37], [7.426, 7.683, 5.535], [5.069, 8.115, 10.017], [1.262, 8.293, 10.137], [8.174, 3.872, 12.036], [8.157, 5.34, 11.274], [0.003, 4.905, 6.083], [1.467, 10.311, 6.832], [2.9, 5.617, 5.877], [6.392, 8.9, 7.675], [5.436, 4.038, 5.961], [5.028, 3.876, 12.007], [4.632, 6.462, 12.091], [0.124, 3.246, 12.731], [0.161, 3.307, 5.929], [8.515, 2.015, 5.757], [6.636, 5.606, 10.775], [5.174, 4.255, 15.62], [9.392, 1.821, 10.711], [3.631, 2.095, 10.662], [9.406, 6.6, 17.581], [6.076, 1.222, 9.031], [7.073, 1.446, 6.187], [10.377, 5.223, 7.682], [4.625, 1.343, 8.385], [3.629, 8.592, 6.041], [8.969, 5.078, 9.901], [6.535, 8.962, 6.036], [9.963, 1.967, 6.459], [4.356, 5.309, 8.301], [5.587, 1.42, 12.472], [9.2, 5.596, 5.362], [5.1, 2.36, 11.268], [3.055, 10.215, 10.099], [4.854, 8.051, 11.591], [10.034, 10.165, 9.468], [1.372, 5.433, 5.409], [4.016, 4.548, 5.29], [2.956, 5.472, 7.502], [5.168, 4.098, 7.576], [2.117, 0.875, 7.906], [3.441, 2.561, 14.634], [3.246, 7.139, 5.469], [9.157, 5.873, 8.534], [2.44, 9.0, 15.256], [3.464, 7.435, 25.208], [7.702, 5.257, 14.775], [-0.034, 10.249, 25.163], [5.35, 10.396, 21.13], [2.086, 1.612, 19.856], [-0.034, 3.629, 23.673], [3.466, 8.881, 23.686], [-0.131, 6.293, 21.364], [5.218, 5.044, 23.191], [1.574, 5.006, 21.073], [3.433, 9.458, 21.46], [5.12, 9.359, 19.334], [3.465, 3.628, 23.675], [0.595, 7.231, 14.072], [3.451, 4.253, 21.452], [5.218, 10.294, 23.201], [-0.035, 4.995, 25.148], [6.963, 10.248, 25.162], [6.968, 4.996, 25.148], [1.716, 5.043, 23.192], [7.018, 1.093, 21.448], [6.93, 9.079, 21.482], [1.574, 0.084, 21.07], [6.963, 2.191, 25.204], [3.346, 0.569, 17.505], [6.963, 7.436, 25.206], [4.829, 1.66, 20.347], [5.215, 6.291, 24.778], [8.744, 5.005, 20.991], [3.464, 2.189, 25.206], [-0.034, 8.883, 23.688], [0.058, 2.486, 19.445], [6.842, 2.389, 19.843], [1.716, 2.514, 23.39], [8.716, 7.768, 23.396], [6.965, 8.882, 23.687], [8.714, 10.295, 23.206], [5.349, 5.078, 21.038], [5.215, 7.768, 23.395], [1.715, 10.295, 23.203], [8.715, 6.29, 24.778], [8.714, 1.047, 24.787], [1.715, 6.29, 24.778], [0.196, 7.578, 17.879], [8.62, 10.381, 20.984], [-0.035, 2.191, 25.202], [0.049, 7.779, 20.008], [5.215, 1.044, 24.785], [-0.065, 1.531, 17.771], [0.15, 9.264, 14.058], [0.018, 9.142, 21.586], [2.583, 5.037, 15.312], [8.092, 0.871, 19.234], [9.802, 9.403, 15.885], [8.895, 8.888, 19.607], [8.714, 2.516, 23.392], [3.469, 10.247, 25.16], [-0.014, 3.743, 21.525], [3.466, 4.994, 25.148], [1.568, 9.277, 19.532], [5.877, 2.038, 18.012], [3.332, 7.663, 17.738], [3.419, 8.162, 19.628], [8.716, 5.043, 23.19], [5.214, 2.515, 23.392], [6.964, 3.63, 23.673], [1.716, 7.769, 23.396], [4.696, 6.796, 20.28], [3.907, 2.061, 18.536], [1.715, 1.046, 24.786], [7.149, 6.222, 21.083], [-0.035, 7.435, 25.207], [1.193, 10.153, 16.992], [6.563, 3.08, 13.97], [7.048, 4.459, 17.015], [7.917, 7.034, 17.107], [4.586, 9.35, 16.409], [6.745, 9.676, 15.884], [3.008, 7.127, 14.116], [1.967, 6.686, 19.975], [3.261, 3.537, 17.264], [1.897, 5.682, 17.538], [7.597, 10.381, 11.754], [3.316, 8.505, 11.941], [9.906, 5.268, 14.136], [9.098, 6.195, 19.184], [8.239, 0.629, 16.805], [6.389, -0.065, 9.908], [6.904, 7.703, 19.403], [-0.21, 1.086, 20.919], [-0.476, 5.398, 16.689], [1.262, 9.946, 12.226], [5.022, 7.538, 15.07], [1.199, 4.184, 19.241], [0.838, 0.652, 14.588], [8.668, 3.507, 19.495], [6.984, 3.751, 21.553], [1.963, 1.68, 13.037], [7.715, 2.655, 15.901], [5.802, 4.291, 19.274], [7.255, 7.756, 14.531], [8.876, 9.124, 13.259]]}, "run_times": ["melt and quench of 2 cells with the learned potential PET-MAD, 64 runs (174 atoms): 2,395 to 6,739 s each on 4 vCPUs (AMD EPYC, Intel Xeon).", "r²SCAN relaxation, 128 runs (174 atoms): 139 to 1,175 s each on 16 vCPUs (AMD EPYC, Intel Xeon).", "HSE06 single point, 4 runs (174 atoms): 492 to 1,382 s each on 16 vCPUs (AMD EPYC, Intel Xeon)."]}